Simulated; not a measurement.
{"film": "amorphous In₂O₃", "defect": "one added H", "method": "Plane-wave PAW DFT in VASP 6.6.1, with the potentials In_d, Ga_d_GW, Zn, O and H, at 450 eV, in a periodic amorphous cell of about 72 metal atoms, made self-consistent at the one k-point (¼, ¼, ¼). Each run begins with a rough one in PBEsol, which in a charged cell gives a BRMIX warning, as it starts from neutral atoms. Every run is a single point at a structure that r²SCAN relaxed in our DFT code, in a cell that a learned potential had quenched. A defect's structure is a minimum from a search about one site. It needn't be the lowest there, nor its charge the stable one. The cell has one defect for about 100 O, and a uniform background cancels any charge. Its O are matched to the perfect film's by the least movement, which also names any vacant site, and a distance from the defect is from the nearest of that site and its H. r²SCAN and LAK are meta-GGAs, and HSE06 is a screened hybrid. A shift is a core electron's binding energy, as XPS sees it, less its element's mean in the perfect cell. An initial-state shift has no hole, and is that of the depth of r²SCAN's 1s level, for the metals too. A shift with the hole comes from the cost in total energy of taking an electron from one atom's O 1s, In 3d, Ga 2p or Zn 2p shell and out of the cell, while the valence electrons relax, without spin, and the atoms and the other core electrons are held. That cost less the 1s level's depth is set against its mean over eight O, or two atoms of that metal, drawn at random from the perfect cell, and the difference is added to the initial-state shift. A defect's cell is aligned with the perfect one on the levels of the half of the atoms that lie furthest from the defect. The atoms described are any hydroxyl's O, the nearest metal to any H on metal and, where electrons are trapped, the nearby metal or pair of metals whose spheres gain most s electrons in r²SCAN. Beside an H, those must also match the metals that hold the electrons in our DFT code. If that leaves no O or no metal, the most changed one is added, which is that within 4 Å whose 1s level the defect moves most, up or down. In, Ga and Zn count as bonded to O within 2.65, 2.35 and 2.5 Å, and to H within 2.45, 2.2 and 2.25, and H to O within 1.3.", "film's_making": "The film is modelled by 7 cubic, periodic and stoichiometric cells of 180 atoms, with no surface and no hydrogen of their own. A learned potential cooled each from a melt, at 30 K/ps from 1,900 to 700 K, at no pressure. Most compositions were cooled more slowly, but those like this one then tend to crystallise. 5 more of this film's cells were dropped for beginning to crystallise. r²SCAN relaxed the cells to zero pressure, though a cube keeps a shear stress of about 1 GPa, and aged them: it put a vacancy (neutral, and +2) or a proton at each O, or a hydride beside each metal atom, relaxed, undid that and relaxed again, and kept any form that was over 0.04 eV lower with no O–O or metal–metal bond. A wider search can still find lower ones. A sputtered or ALD film isn't made so, and its structure may differ.", "known_errors": "An initial-state shift can have the wrong sign beside a defect: in our first 450 or so defects, r²SCAN's hole added 0.4 to 1.0 eV at a hydroxyl, and took 0.3 to 1.0 eV from a metal with trapped electrons, 0.2 ± 0.1 from a hydride's metal and 0.1 ± 0.2 from an O beside a vacancy. Beside a charged defect that was alone, with no free carriers, the shifts would be roughly 0.2 eV higher for each positive charge and lower for each negative one, which can be 100% of them, and that isn't added. The few drawn atoms leave the zero of the shifts with a hole unsure by about 0.04 eV, or 8% of a shift of 0.5 eV. In five defects' cells, a cutoff of 600 eV or four k-points moved r²SCAN's shifts by at most 0.01 eV, or 2% of their mean size. Between gases, such shifts were within about 5% of those of PySCF with all electrons, though each metal had only two or three gases. No larger cell was tried, and no second code has repeated a film.", "lab_check": "Against hydroxyls' measured O 1s shifts in eight crystalline hydroxides and oxyhydroxides, r²SCAN's were 14% (0.16 eV) off on average, mostly too small, which passes our bar of 25%. LAK's and HSE06's were 12% off. In amorphous InGaZnO₄, ZnGa₂O₄ and ZnAl₂O₄, seven separations of O 1s from a metal's line, less the same in that metal's own oxide, were 92% (0.23 eV) off in r²SCAN, which misses that bar, though the sources themselves scatter by 0.1 to 0.3 eV. The shifts of metal–metal bonds in GaSe and InSe had the right sign and were 33% too small, but are too few for a test. No shift at a vacancy or a hydride was checked.", "series": "XPS shifts: added H atoms in amorphous In₂O₃", "cell": {"name": "cell 1, site 163", "atoms_with_no_defect": "In72 O108", "side_Å": 13.46, "film's_density_g/cm³": 6.77}, "charge": "−1", "hydrogen_is": "a hydroxyl", "atoms_within_4_Å_of_the_defect_or_described_below,_by_their_numbers_in_this_cell,_xyz_in_Å": "H 180: 0.00 0.00 0.00; O 119: 0.60 0.60 0.48; O 94: -1.71 -1.75 -0.27; O 163: -1.53 1.53 -1.31; In 4: 2.59 -0.41 0.36; In 71: -0.14 0.25 2.64; In 26: -0.72 2.64 0.18; O 118: 1.80 -2.03 -0.63; O 74: -1.47 1.72 1.95; O 100: 0.98 -1.53 2.37; In 54: -2.89 -0.14 -1.27; In 11: -0.25 0.97 -3.05; In 29: 0.81 -3.06 0.90; O 142: -1.62 -0.74 -2.90; O 126: -2.02 -1.26 2.49; In 53: -1.04 -2.82 -1.88; O 167: 3.21 1.27 1.41; In 64: 2.49 1.93 -2.33; O 103: 0.99 3.69 0.92; In 68: -3.18 0.60 2.26", "about_this_form": ["In r²SCAN this form's highest filled level lies over the conduction edge or within 0.3 eV of it, so in a larger cell the band may take its electrons.", "Its H is bonded as at charge +1, and metals nearby trap the two further electrons. Except in Ga-rich films with no In, such forms nearly always lie over their site's form at +1 in HSE06, even with the Fermi level at the conduction edge.", "The film doesn't go back once this defect is undone, so its changes include a lasting rearrangement."], "atoms": [{"line": "O 1s of atom 119", "is": "a hydroxyl's O", "neighbours_(and_how_many_O_each_metal_has)": "In at 2.24 Å (5 O), In at 2.31 Å (6 O), In at 2.44 Å (5 O); H at 0.972 Å", "from_the_defect_Å": 0.97, "in_the_perfect_film": "In at 2.08 Å (5 O), In at 2.17 Å (5 O), In at 2.20 Å (6 O)", "moved_from_there_Å": 1.98, "initial-state_shift_in_r²SCAN_eV": 0.98, "of_which_the_change_from_the_perfect_film_eV": 1.01, "shift_with_the_hole_eV": {"r²SCAN": 1.69, "LAK": 1.82, "HSE06": 1.65}}, {"line": "In 3d of atom 64", "is": "a metal with a share of the trapped electrons", "neighbours": "O at 2.12, 2.19, 2.21 and 2.30 Å; nearest metal In at 2.99 Å", "from_the_defect_Å": 3.92, "in_the_perfect_film": "O at 2.08, 2.08, 2.16, 2.16 and 2.20 Å; nearest metal In at 3.25 Å", "moved_from_there_Å": 0.19, "s_electrons_gained_in_r²SCAN": 0.13, "initial-state_shift_in_r²SCAN_eV": 0.34, "of_which_the_change_from_the_perfect_film_eV": 0.32, "shift_with_the_hole_eV": {"r²SCAN": -0.54, "LAK": -0.6, "HSE06": -0.65}}, {"line": "In 3d of atom 11", "is": "a metal with a share of the trapped electrons", "neighbours": "O at 2.06, 2.07, 2.19 and 2.23 Å; nearest metal In at 2.99 Å", "from_the_defect_Å": 3.21, "in_the_perfect_film": "O at 2.06, 2.07, 2.16, 2.17 and 2.23 Å; nearest metal In at 3.25 Å", "moved_from_there_Å": 0.13, "s_electrons_gained_in_r²SCAN": 0.07, "initial-state_shift_in_r²SCAN_eV": 0.14, "of_which_the_change_from_the_perfect_film_eV": 0.38, "shift_with_the_hole_eV": {"r²SCAN": -0.52, "LAK": -0.64, "HSE06": -0.62}}], "other_atoms_within_4_Å": {"columns": "the atom (and its neighbours), its distance from the defect in Å, its initial-state shift in r²SCAN, and the change in that from the perfect film, in eV", "rows": ["O 94 (In3) 2.46 0.00 0.31", "O 163 (In4) 2.53 0.42 0.63", "In 4 (5 O) 2.65 0.23 0.13", "In 71 (6 O) 2.65 0.28 0.54", "In 26 (5 O, was 6 O) 2.74 0.58 0.49", "O 118 (In3) 2.79 0.11 0.34", "O 74 (In3) 2.99 0.19 0.29", "O 100 (In4, was In3) 2.99 -0.01 0.14", "In 54 (6 O) 3.16 0.17 0.15", "In 29 (5 O) 3.29 -0.02 0.06", "O 142 (In4) 3.41 -0.10 0.00", "O 126 (In4, was In3) 3.45 -0.20 0.40", "In 53 (5 O) 3.54 -0.19 0.10", "O 167 (In4) 3.73 0.04 -0.08", "O 103 (In4) 3.93 0.96 0.18", "In 68 (5 O) 3.94 0.03 -0.38"]}, "initial-state_shifts_in_r²SCAN_of_the_cell's_107_O_other_than_a_hydroxyl's": {"mean_change_from_the_perfect_film_of_the_9_within_4_Å_eV": 0.24, "greatest_eV": {"here": 0.96, "at_the_same_sites_in_the_perfect_film": 0.79}, "number_over_+0.8_eV": {"here": 1, "at_the_same_sites_in_the_perfect_film": 0}}, "rough_addition_to_the_shifts_beside_the_defect_if_it_were_alone,_with_no_background_or_free_carriers,_as_a_point_charge_in_the_film's_calculated_static_permittivity_eV": -0.16, "mean_seconds_for_one_hole_on_16_vCPUs,_with_the_last_two_starting_from_r²SCAN's_orbitals": {"the start in PBEsol": 237, "r²SCAN": 348, "LAK": 556, "HSE06": 2437}, "run_times": ["r²SCAN ground state, with core levels and field gradients, in VASP, 2 runs (180 to 181 atoms): 476 to 620 s each on 16 vCPUs (Intel Xeon).", "single points with a core hole in r²SCAN, then LAK, then HSE06, in VASP, 3 runs (181 atoms): 2,818 to 4,784 s each on 16 vCPUs (AMD EPYC, Intel Xeon).", "LAK ground state, with core levels and field gradients, in VASP (181 atoms): 704 s on 16 vCPUs (Intel Xeon).", "HSE06 ground state, with core levels and field gradients, in VASP (181 atoms): 2,700 s on 16 vCPUs (AMD EPYC)."]}